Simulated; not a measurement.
{"formula": "RbKV2Cl8", "space_group": "R-3", "property": "magnetic ground state among collinear orders", "method": {"name": "r²SCAN+U+rVV10 (U = 1 eV on V)", "program": "dft", "known_error": "On oxides and halides with a U in our tests, it told rightly whether a magnet has a net moment or is an antiferromagnet in 158 of 184, missed measured ordered moments by 0.3 μB on average, and gave an order to 10 of 11 that really have none. Its competing phases and elements may have used any of our builds. Put on one zero, their energies agreed within 0.13 meV per atom in nine of ten, but about one magnetic run in fifty ended in another state."}, "notes": ["The moments are spins alone, and a site's is that within a sphere whose radius is about 0.4 of its atom's shortest bond.", "In our tests on five chlorides and bromides, the gap in r²SCAN with a U was up to 1.5 eV too narrow."], "caution": "Some of these results are doubtful; see the notes after them.", "values": {"magnetic_order": "ferromagnetic", "kind_of_order_is_decided_in_this_method": false, "net_moment_μB_per_formula_unit": 4.0, "magnetisation_T": 0.13, "site_moments_μB": {"V": 1.66}, "list_of_orders": [{"order": "parallel spins", "energy_meV_per_magnetic_atom": 0}, {"order": "spins opposed in none of the V–V pairs at 5.69 Å and all at 6.24 Å", "energy_meV_per_magnetic_atom": 0.0}, {"order": "spins opposed in all of the V–V pairs at 5.69 Å and none at 6.24 Å", "energy_meV_per_magnetic_atom": 0.0}, {"order": "spins opposed in all of the V–V pairs at 5.69 Å and all at 6.24 Å", "energy_meV_per_magnetic_atom": 0.1}]}, "structure": {"cell": {"a": 6.723, "c": 27.125}, "sites": [["Rb", "3a", 0, 0, 0], ["K", "3b", 0, 0, 0.5], ["V", "6c", 0, 0, 0.2566], ["Cl", "6c", 0, 0, 0.3387], ["Cl", "18f", -0.0075, 0.3851, 0.4362]], "relaxed_in": "r²SCAN+U+rVV10 (U = 1 eV on V)", "starting_structure": "a calculated one from the Alexandria database"}, "ground_state": {"method": "r²SCAN+U+rVV10", "program": "dft", "energy_above_hull_meV_per_atom": 90}, "notes_on_the_results": {"notes": ["By their coarse meshes of k-points, the list's energies can be several meV off.", "The lowest orders that were compared lie within 1 meV per magnetic atom of each other, so in this method the crystal would order only below about 10 K, if at all, unless other pairs of spins couple more strongly.", "The magnetic order is undecided, since the lowest states are too close to rank with confidence. One of them has opposed spins and no net moment, and the values are for another.", "This is the lowest state found from nine collinear starts. The list's distances and energies, per V, are from rougher runs with fewer k-points, on the structure relaxed from parallel spins. The gap depends on the order: in r²SCAN+U+rVV10 and on the same k-points, another state, with opposed spins and no net moment, has a gap that is 0.12 eV wider. The list leaves out further states, from +0.5 up.", "The electrons with a U may settle in several states, and this is the lowest that a search found in this cell."]}}